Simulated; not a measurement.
{"formula": "CaGa2Se4", "space_group": "Fddd", "property": "point defect", "of": {"defect": "interstitial Se"}, "method": {"name": "HSE06 supercell at one k-point, with the atoms held where r²SCAN left them after a search in PBEsol, and corrected for its size", "program": "VASP 6.6.1, with our DFT code for the band gap and the permittivities, and pydefect 0.10.1 for the correction"}, "notes": ["Charges from +2 to −2 were calculated, in a supercell of 56 atoms whose images lie 12.3 Å apart. There, at one mean-value k-point, away from Γ, VASP relaxed 20 defect structures with PBEsol, and then, with r²SCAN, the best at each charge that the defect held. A relaxation stops, often at its first step in the second functional, once it is predicted to gain under 4 meV more in the first or 8 meV in the second, and that gain is counted. One that runs out of steps may have up to 50 meV left. The size correction (after Kumagai and Oba) uses a static permittivity of 9.8 to 12.6 by axis.", "Only its likeliest places were calculated, so a lower one may have been missed. Only the nearest neighbours are listed, so longer bonds may be left out.", "The remaining notes are on the crystal's structure and ground state.", "The gap in r²SCAN is typically 20 to 30% too narrow, by our tests."], "caution": "Some of these results are doubtful; see the notes after them.", "structure": {"origin_choice": 2, "cell": {"a": 12.737, "b": 21.107, "c": 21.213}, "sites": [["Ca", "8a", 0.125, 0.125, 0.125], ["Ca", "8b", 0.125, 0.125, 0.625], ["Ca", "16g", 0.125, 0.125, 0.3729], ["Ga", "32h", 0.0848, 0.3044, 0.2497], ["Ga", "32h", 0.1237, 0.2612, 0.7506], ["Se", "32h", 0.0021, 0.0932, 0.2486], ["Se", "32h", 0.016, 0.083, 0.7514], ["Se", "32h", -0.0016, 0.2502, 0.1631], ["Se", "32h", 0.0016, 0.2501, 0.6636]], "relaxed_in": "r²SCAN", "starting_structure": "a measured one from the Crystallography Open Database"}, "values": {"host_band_gap_eV": 3.03, "stable_charges": [2, 0, -2], "transition_levels": [{"charges": "+2/0", "above_valence_band_eV": 0.8, "below_conduction_band_eV": 2.23}, {"charges": "0/-2", "above_valence_band_eV": 1.95, "below_conduction_band_eV": 1.08}]}, "ground_state": {"method": "r²SCAN", "program": "our DFT code", "energy_above_hull_meV_per_atom": 0, "magnetic_order": "none"}, "notes_on_the_results": {"notes": ["VASP then ran HSE06 on five of the defect's structures and on the perfect cell, with the atoms held. Those are the states that were stable in r²SCAN or might become so, and the hybrid hasn't tested any other charge. The valence-band top is the perfect cell's highest level, moved by r²SCAN's step from its k-point to the true top, and the gap of 3.0 eV is HSE06's by our DFT code.", "As the Fermi level rises through the gap, the defect's charge goes from +2 to 0, then −2. (+2/0) lies 0.80 eV above the valence-band top and 2.23 eV below the conduction-band bottom. It takes more than one electron at once (negative U), and there the charge +1 lies 0.32 eV higher. (0/−2) lies 1.95 eV above the valence-band top and 1.08 eV below the conduction-band bottom. It takes more than one electron at once (negative U), and there the charge −1 lies 0.42 eV higher.", "Counting from the valence-band top, the study from r²SCAN's energies, in the same gap, has (+2/0) at 0.82 eV; (0/−2) at 1.84 eV.", "At a charge of −2, it has 2 Ga at 2.55 Å and 2 Ca at 2.89 Å. At a charge of 0, it has 1 Se at 2.33 Å and 1 Ga at 2.41 Å, and one Se atom has moved 1.0 Å away from it. At a charge of +2, it has 4 Se at 2.66 to 2.79 Å and 1 Ca at 2.99 Å, and one Ca atom has moved 1.4 Å away from it.", "HSE06 often makes so wide a gap too narrow, by a few tenths of an eV or, in the widest, by over 2 eV, so levels may lie further from one edge or both than is given, and one just inside the true gap may be missed.", "The remaining notes are on the crystal's structure and ground state.", "An estimate puts this formula's other structure higher. It rests on a stored DFT result in our DFT code's r²SCAN+rVV10, shifted by a fit to the scale of our DFT code's r²SCAN. Only the shift depends on a structure that a learned potential relaxed."], "on_the_method": {"known_error": "This sort of defect wasn't checked systematically, but donors' levels deeper than 0.1 eV were 0.3 eV from measured ones on average, and anion vacancies' 0.5 eV."}}, "run_times": {"this_property": ["Our DFT code, r²SCAN single point (56 atoms, 2×2×2 k-mesh): 39 s on 4 vCPUs (AMD EPYC).", "Our DFT code, HSE06 single point with band energies (56 atoms, 4 k-points, bands at 3 k-points): 15 min on 32 vCPUs (AMD EPYC).", "Our DFT code, r²SCAN single point with band energies (56 atoms, 3×3×3 k-mesh, bands at 4 k-points): 35 s on 16 vCPUs (AMD EPYC).", "Our DFT code, r²SCAN DFPT Γ-point phonons, permittivity and Born charges with their ground state (56 atoms, 16 k-points, further k-points of its own for the field's response): 9.6 min on 16 vCPUs (AMD EPYC).", "pydefect, finite-size charge corrections, 21 runs: 2 to 4 s each on 4 vCPUs, summing to 50 s.", "Its runs, timed or not, include those on the perfect crystal, and the semilocal search for the defect's structures."]}}